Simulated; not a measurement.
{"formula": "CaBiO2Cl", "space_group": "P2_1/m", "property": "Bader charges", "method": {"name": "r²SCAN, with Bader's analysis of the density", "program": "our DFT code", "known_error": "In our tests on over 100 crystals, our DFT code's and VASP's mean charges of an element differed by 0.01 e in the median, and by about 0.3 e at most, in perchlorates, where our DFT code's match a calculation with all the electrons."}, "notes": ["Sites are numbered by element in the order of the structure's list, and are given only where an element's atoms differ by 0.05 e or more.", "A Bader charge is not an oxidation state: in a salt it's usually smaller, and in an alloy it also counts how the atoms share the space.", "Our own script averages the atoms' charges, and gives any maximum of the density on a bond between two like atoms of a non-metal or metalloid to those atoms.", "The values leave out spin–orbit coupling.", "The remaining notes are on the crystal's structure and ground state.", "With spin–orbit coupling a gap in r²SCAN is usually too narrow, so it needn't be nearer the real one than the gap without."], "values": {"mean_charges_e": {"Ca": 1.61, "Bi": 1.84, "O": -1.31, "Cl": -0.83}, "charges_of_unlike_sites_e": {"O1": -1.27, "O2": -1.35}, "mean_basin_volumes_Å3": {"Ca": 12.6, "Bi": 23.3, "O": 15.1, "Cl": 32.8}}, "structure": {"cell": {"a": 6.432, "b": 4.106, "c": 7.758, "beta": 104.89}, "sites": [["Ca", "2e", 0.1727, 0.25, 0.4219], ["Bi", "2e", 0.1769, 0.25, 0.9076], ["O", "2e", 0.9725, 0.25, 0.098], ["O", "2e", 0.9906, 0.25, 0.6454], ["Cl", "2e", 0.5593, 0.25, 0.3187]], "relaxed_in": "r²SCAN", "starting_structure": "a calculated one from the Materials Project"}, "ground_state": {"method": "r²SCAN", "program": "our DFT code", "energy_above_hull_meV_per_atom": 0, "magnetic_order": "none"}, "notes_on_the_results": {"notes": ["The remaining notes are on the crystal's structure and ground state.", "Without spin–orbit coupling, a wide gap in r²SCAN of an oxide of Bi is typically within about 10% of the measured edge of absorption."]}, "run_times": {"this_property": ["Our DFT code, r²SCAN single point with Bader charges (10 atoms, 200 k-points): 17 s on 4 vCPUs (AMD EPYC)."]}}